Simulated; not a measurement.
{"formula": "Hf2Pd3Au4", "space_group": "C2/m", "property": "Mössbauer parameters", "of": {"nucleus": "197Au"}, "method": {"name": "r²SCAN", "program": "dft", "known_error": "Those of linear gold(I) were 11 to 38% too small, and those of square-planar gold(III) up to 1.9 mm/s off, most of all where the measured one is near zero."}, "notes": ["Spin–orbit coupling is left out, which can move the gradients at and beside Hf and Au. In our tests it moved some heavy elements' by next to nothing, and Bi's in Bi₂Se₃ by over half.", "The line was fitted to shifts from −1.47 to +2.45 mm/s, so one outside that range may be further off."], "structure": {"cell": {"a": 9.342, "b": 3.992, "c": 8.745, "beta": 110.97}, "sites": [["Hf", "4i", 0.3295, 0, 0.7685], ["Pd", "2a", 0, 0, 0], ["Pd", "4i", 0.3283, 0, 0.4391], ["Au", "4i", 0.0034, 0, 0.3341], ["Au", "4i", 0.3346, 0, 0.1096]], "relaxed_in": "r²SCAN", "starting_structure": "a calculated one from the Alexandria database"}, "values": {"sites": {"Au1": {"isomer_shift_mm_per_s": null, "quadrupole_splitting_mm_per_s": -0.45, "Vzz_1e21_V_per_m2": -4.23, "asymmetry": 0.17, "Vzz_axis": "at 22° to its shortest bond (to Pd)"}, "Au2": {"isomer_shift_mm_per_s": null, "quadrupole_splitting_mm_per_s": -0.76, "Vzz_1e21_V_per_m2": -7.03, "asymmetry": 0.37, "Vzz_axis": "at 72° to its shortest bond (to Au)"}}}, "ground_state": {"method": "r²SCAN", "program": "dft", "energy_above_hull_meV_per_atom": 5, "magnetic_order": "none"}, "notes_on_the_results": {"notes": ["The parameters are for atoms at rest. Velocities are for the γ ray of 77.3 keV. The splitting has the sign of eQVzz, for the ground level's tabulated quadrupole moment Q of +547 mb (Stone, IAEA, INDC(NDS)-0833, 2021). A site's number counts its element's sites in the structure's order.", "At Au1 the isomer shift comes out as +2.44 mm/s.", "At Au2 the isomer shift comes out as +2.84 mm/s.", "By Löwdin's projections in the DFT code, Au1's d orbitals hold 9.61 electrons, and dxy + dx²−y² − (dxz + dyz)/2 − dz² is +0.01, with z along the axis of Vzz; Au2's d orbitals hold 9.59 electrons, and dxy + dx²−y² − (dxz + dyz)/2 − dz² is +0.01, with z along the axis of Vzz. These counts move charge from anions to cations, so they compare only between sites with like neighbours, and to about 0.03 electron. A positive imbalance makes Vzz more positive, but uneven p orbitals, which aren't counted, often outweigh it.", "The isomer shift is against a source in Pt, from the density at the nucleus by a straight line that is fitted to the measured shifts of 12 sites. It misses those by nearly a fifth of their range, so the shift isn't given as a value."]}, "run_times": {"this_property": ["r²SCAN single point with electric field gradients (9 atoms, 2,904 k-points): 1.8 min on 16 vCPUs (Intel Xeon).", "r²SCAN single point with electric field gradients on a coarser k-mesh as a check (9 atoms, 1,512 k-points): 58 s on 16 vCPUs (Intel Xeon).", "r²SCAN single point (9 atoms, 675 k-points): 22 s on 16 vCPUs (AMD EPYC).", "Together these used 50 vCPU-minutes."]}}